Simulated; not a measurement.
{"formula": "Ni2IrGe", "space_group": "P4/mmm", "property": "magnetic moments under pressure", "method": {"name": "r²SCAN, from cells of slightly less and more volume with the shape and atoms relaxed, at 0 K", "program": "dft", "known_error": "In our tests of r²SCAN on three strongly magnetic metals, the net moment's fall with pressure was within 12% of the measured one in two of them, but three times too small in YFe₂, and in 29 crystals whose d ln m/d ln V was 1 or more, another meta-GGA found no magnetic order in half, and typically differed by a factor of two in the rest."}, "notes": ["The values leave out spin–orbit coupling."], "caution": "The crystal's structure or ground state is in some doubt; see the notes after the results.", "values": {"log_moment_slope_with_log_volume": 2.07, "hydrostatic_bulk_modulus_GPa": 236}, "structure": {"cell": {"a": 3.624, "c": 3.74}, "sites": [["Ni", "2e", 0, 0.5, 0.5], ["Ir", "1a", 0, 0, 0], ["Ge", "1c", 0.5, 0.5, 0]], "relaxed_in": "r²SCAN", "starting_structure": "a calculated one from the Alexandria database"}, "ground_state": {"method": "r²SCAN", "program": "dft", "energy_above_hull_meV_per_atom": 42, "magnetic_order": "ferromagnetic"}, "notes_on_the_results": {"notes": ["With 2% less and more volume (steps of 0.02 in ln V), and the shape and atoms relaxed, in the same magnetic order, the pressure changes by +4.96 and −4.49 GPa, which is a bulk modulus of 236 GPa. Each 1% of volume changes a by 0.32% and c by 0.37%.", "The integral of the spin density's size, which is 0.30 μB per atom, changes by −4.19% when squeezed and by +4.10% when stretched, so d ln m/d ln V is 2.07. The net moment changes by −0.030 and +0.028 μB per formula unit.", "The remaining notes are on the crystal's structure and ground state.", "DFT often gives a metal weak moments that the real one lacks, so this one's may not be real."]}, "run_times": {"this_property": ["r²SCAN relaxation in a fixed cell, 5 runs (4 atoms, 4,056 k-points, spin-polarised, 1 step): 7 to 25 s each on 16 vCPUs, summing to 82 s."]}}